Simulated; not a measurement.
{"formula": "LaIr3Cu2", "space_group": "P6/mmm", "property": "relaxed structure and formation energy", "method": {"name": "r²SCAN", "program": "our DFT code", "known_error": "On alloys and other crystals with few anions or none in our tests, it missed measured formation enthalpies by 0.05 eV per atom and volumes by 1.5% on average. Its competing phases and elements may have used any of our builds. Put on one zero, their energies agreed within 0.13 meV per atom in nine of ten, but about one magnetic run in fifty ended in another state."}, "notes": ["A learned potential took the relaxation's first steps, and DFT finished it. No distortion of lower symmetry was looked for, except any that an order of spins or orbitals brings, so the crystal may be unstable against one.", "The values with spin–orbit coupling rest on a further run, with no atom moved and the spins started along c. All the others leave it out. In our tests on six compounds, our DFT code and VASP differed by 0.01 eV per atom on average in the coupling's effect on the formation energy.", "The hull is built from a list of measured and predicted phases of these elements, in the same method. Most of those were relaxed by a learned potential and then loosely by DFT, which in a few left the potential's cell as it was.", "In our tests the cohesive energies of 22 transition metals missed by 0.4 eV per atom on average, and a compound carries its elements' errors in proportion.", "The states at the Fermi level are averaged over about 0.1 eV.", "The formation energy is relative to double hcp La, fcc Ir and fcc Cu.", "Our list of phases has no other structure of this formula, so none was compared."], "caution": "Some of these results are doubtful; see the notes after them.", "values": {"formation_energy_eV_per_atom": -0.376, "energy_above_hull_meV_per_atom": 17, "cohesive_energy_eV_per_atom": 5.89, "band_gap_eV": 0.0, "states_at_fermi_level_per_eV_per_atom": 0.53, "unenhanced_sommerfeld_coefficient_mJ_per_K2_per_mol_of_atoms": 1.24, "density_g_per_cm3": 13.97, "volume_Å3_per_atom": 16.7, "magnetic_order": "antiferromagnetic", "kind_of_order_is_decided_in_this_method": true, "net_moment_μB_per_formula_unit": 0.0, "formation_energy_with_spin_orbit_eV_per_atom": -0.39, "band_gap_with_spin_orbit_eV": 0.0, "states_at_fermi_level_with_spin_orbit_per_eV_per_atom": 0.55, "dimensions_of_bonding": 3, "is_polar": false, "nearest_neighbours_Å": {"Ir–Cu": 2.55, "La–Cu": 3.08}, "neighbours": {"La": "6 Cu at 3.08 Å and 12 Ir at 3.35 Å", "Ir": "4 Cu at 2.55 Å, 4 Ir at 2.67 Å and 4 La at 3.35 Å [icosahedron]", "Cu": "6 Ir at 2.55 Å, 3 Cu at 3.08 Å and 3 La at 3.08 Å"}, "lowest_mixture_of_other_formulas": [{"formula": "La3Ir7Cu2", "space_group": "R-3m", "share_of_atoms": 0.667, "formation_energy_eV_per_atom": -0.59, "structure_is_from": "Alexandria"}, {"formula": "Cu", "share_of_atoms": 0.222}, {"formula": "Ir", "share_of_atoms": 0.111}], "energy_above_that_mixture_meV_per_atom": 17}, "structure": {"cell": {"a": 5.334, "c": 4.066}, "sites": [["La", "1a", 0, 0, 0], ["Ir", "3g", 0.5, 0, 0.5], ["Cu", "2c", "1/3", "2/3", 0]], "relaxed_in": "r²SCAN", "before_relaxation": {"source": "a calculated one from the Alexandria database", "space_group": "P6/mmm", "cell": {"a": 5.37, "c": 4.097}, "sites": [["La", "1a", 0, 0, 0], ["Ir", "3g", 0.5, 0, 0.5], ["Cu", "2c", "1/3", "2/3", 0]]}}, "notes_on_the_results": {"notes": ["Only some starts reach its moments, and DFT often gives such a metal moments that the real one lacks, so this one's may not be real.", "Spin–orbit coupling takes its largest spin moment from 0.26 to 0.04 μB."]}, "run_times": {"relaxation_and_ground_state": ["The learned potential PET-MAD, first guess at the structure, which DFT may not use (6 atoms): 11 s on 4 vCPUs (Intel Xeon).", "Our DFT code, r²SCAN single point, 11 runs: from 5 s (6 atoms, 441 k-points, light settings) to 16 s (12 atoms, 245 k-points, spin-polarised, light settings) on 4 vCPUs (AMD EPYC), summing to 88 s.", "Our DFT code, r²SCAN single point, 4 runs (12 atoms, spin-polarised): from 14 s (245 k-points, light settings) to 20 s (240 k-points, light settings) on 16 vCPUs, summing to 66 s.", "Our DFT code, r²SCAN relaxation (6 atoms, 441 k-points, 5 steps): 10 s on 4 vCPUs (AMD EPYC).", "Our DFT code, r²SCAN relaxation (12 atoms, 486 k-points, spin-polarised, 5 steps): 24 s on 16 vCPUs (AMD EPYC).", "Our DFT code, r²SCAN single point with band energies (12 atoms, 486 k-points, bands at 95 k-points, spin-polarised): 22 s on 16 vCPUs (AMD EPYC).", "Our DFT code, r²SCAN single point with density of states (12 atoms, 144 k-points, 1,152-point k-mesh for the density of states, spin-polarised): 20 s on 16 vCPUs (AMD EPYC).", "Our DFT code, r²SCAN+SOC single point with density of states, 2 runs (12 atoms, 144 k-points, 1,152-point k-mesh for the density of states): 56 to 96 s each on 16 vCPUs (AMD EPYC).", "Our DFT code, r²SCAN+SOC single point with density of states (12 atoms, 144 k-points, 1,152-point k-mesh for the density of states): 7.0 min on 16 vCPUs (AMD EPYC).", "Together these used 3.3 vCPU-hours."]}}